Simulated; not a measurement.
{"property": "XPS core-level shifts at a defect", "host": "silicon", "formula": "Si", "space_group": "Fd-3m", "defect": "Ir on a site of Si", "symbol": "Ir_Si(-1)", "charge": -1, "series": ["Core-level shifts of the host's atoms around a guest on a site of Si in silicon"], "method": "Every value is calculated by DFT, and not measured, in the plane-wave PAW program VASP 6.6.1. The cell has 216 sites, on a lattice from r²SCAN in our DFT code, with one mean-value k-point, a cutoff of 320 eV and the PAW files Ir and Si_GW. The start is the lowest state of this charge in an earlier search of many sites, shapes and spins, in r²SCAN and HSE06. Its relaxation is in the meta-GGA r²SCAN, as a closed shell. That state's bonds, charges and core levels are used to choose at most three atoms, within 5.5 Å of the defect. On that structure, r²SCAN, the screened hybrid HSE06 and the GGA PBEsol give each one's binding energy as the difference of two total energies (ΔSCF), without and with a whole core hole. Its electron leaves the cell, the valence electrons relax, and the atoms and the other core electrons are held. The hole has no spin, and there is no spin–orbit coupling. Such an energy holds a constant of the PAW file, so only its shift is given, from a reference in the same supercell. Our own code aligns each cell with the perfect one by its far atoms' core levels, and takes out the potential of a charged defect's images, as Kumagai and Oba's point charges (Phys. Rev. B 89, 195205) in the crystal's calculated static permittivity. The warm-ups start from neutral atoms' density, which in a charged cell draws a harmless warning from VASP's mixer (BRMIX).", "definitions": "A positive shift is to a higher binding energy. It's that between two peaks of one sample, with one Fermi level, in the limit of few defects. A defect that moves the Fermi level also moves all the peaks together, which isn't counted. A charged defect's own potential is counted, with no screening by free carriers or by a nearby defect of the other sign. The initial-state part is from the Kohn–Sham core level in the ground state, and the screening part is the rest, which is negative where the electrons screen the hole better than at the reference. The final state is the one that an SCF with a closed shell reached, and there are no satellites, widths or intensities. Few atoms lie beside a dilute defect, so a shift doesn't show that its peak could be seen. A small v is a vacancy.", "lab_check": "This method missed its lab check, whose mark was a mean miss of 25%. On 36 shifts of a host's atom with one or two known bonds changed, r²SCAN's mean miss was 0.63 eV, or 56% of the measured shifts' mean size (59% in HSE06 and 52% in PBEsol). Of the 34 that were measured at 0.3 eV or more, it gave 33 the right sign and 1 almost no shift, but it gave the smaller shift of Si–H in silicon the wrong sign. All are lines of O, C, Si, Ge or As, so no metal's line was checked, and none was measured at a lone defect in a bulk crystal. They are of the same bond at a surface, at an interface or in a film, where its strain, screening and charge differ. Our shift was too large in 13 of the 14 where our defect was charged (mostly O–H), and too small in 15 of the 22 where it was neutral. On 6 shifts between two forms of a guest, mostly in heavily doped or implanted samples, r²SCAN's mean miss was 2.55 eV (89%), with every sign right. Most of that miss is from two shifts in SiO₂ between forms of opposite charge, which it made about 2.5 times too large.", "known_error": "In our tests in r²SCAN, a cell about twice as large moved 35 shifts at 16 charged defects by a mean 0.02 eV (1.5% of their mean size) and at most 0.08, and 12 shifts at 6 neutral ones by a mean 0.04 eV (6%) and at most 0.15, at a deep defect in silicon. A cutoff of 600 eV with harder PAW files for the light elements moved 20 shifts by a mean 0.01 eV (0.7%). Like atoms' core levels in the perfect cells differ by up to 0.04 eV, and mostly by under 0.01, so a shift of under 0.1 eV means little. Searching 47 defects again, with three times the random moves, found a state that was over 0.1 eV lower at 5 of their 154 stable charges (3%), all in oxides.", "notes": ["Ir's own line isn't given, as this defect is the reference for Ir's other forms in this crystal.", "With one k-point, atoms that should be alike beside a deep defect in silicon can differ in their places and shifts, and the most shifted of them is the one given. ", "In our tests on a few gas molecules, the frozen core of this PAW file for Si made Si 2p shifts about 10% larger than all-electron ΔSCF's in PySCF with bonds to F or Cl, and about 20% with bonds to O."], "run_times": ["r²SCAN relaxation in VASP, with core levels and a triplet's single point (216 atoms): 838 s on 16 vCPUs (AMD EPYC).", "r²SCAN relaxation of the perfect cell in VASP, with core levels and Bader charges (216 atoms): 466 s on 16 vCPUs (AMD EPYC).", "r²SCAN single point in VASP, and its Bader charges in critic2 (216 atoms): 447 s on 16 vCPUs (Intel Xeon).", "r²SCAN single points without a core hole and with each, in VASP, from a semilocal warm-up, 2 runs (216 atoms): 488 to 852 s each on 16 vCPUs (AMD EPYC, Intel Xeon).", "HSE06 single point without a core hole, in VASP, from a semilocal warm-up, 2 runs (216 atoms): 1,251 to 1,382 s each on 16 vCPUs (AMD EPYC).", "HSE06 single point with a core hole, in VASP, from a semilocal warm-up, 2 runs (216 atoms): 870 to 1,767 s each on 16 vCPUs (AMD EPYC).", "PBEsol single points without a core hole and with each, in VASP, from a semilocal warm-up, 2 runs (216 atoms): 297 to 322 s each on 16 vCPUs (AMD EPYC).", "PBEsol single point without a core hole, in VASP, from a semilocal warm-up (216 atoms): 156 s on 16 vCPUs (AMD EPYC)."]}